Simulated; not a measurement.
{"material": "monolayer MoSi₂N₄ on IrTe₂", "family": "contacts to monolayer semiconductors", "design": {"channel": "MoSi2N4", "contact": "IrTe2", "face": null}, "system": "monolayer MoSi₂N₄ on IrTe₂", "channel": "MoSi₂N₄", "contact": "IrTe₂", "contact_structure": "1T", "contact_face": "(0001)", "method": "One unstrained sheet on a slab of the contact, relaxed in r²SCAN+rVV10 by our DFT code, with 0.1 eV of Gaussian smearing, from a structure that the learned potential PET-MAD had chosen and relaxed. The free sheet's HSE06 band edges, with spin–orbit shifts from r²SCAN in VASP, are placed by the electrostatic potential at the sheet's innermost atoms. The values are the cells' weighted mean.", "check_against_measurements": {"summary": "Against published spectra of 18 monolayers on clean conductors (such as those of Bruix et al.), hole barriers were 0.20 eV off (root mean square, and 0.64 at worst), and the change from one channel to another 0.13 eV off, while three monolayer transistors' electron barriers (Xing et al. and Liu et al.) were 0.16 to 0.63 eV under the calculated ones. The change from one contact to another is much less sure: in those spectra it was 0.23 eV off, no better than predicting no change (0.20), and in devices, mostly of thicker flakes that were calculated as one sheet, it was 0.34 eV off against 0.42, a gain that rests on one laboratory's series, with only 5 of 14 large calculated changes measured at half their size or more. One more measured contact gave no result, as its relaxation didn't settle. A later comparison, with one spectrum each of MoSSe, WSSe, PtTe₂, phosphorene, arsenene and PbI₂ (such as that of Sakano et al.), was worse: their hole barriers were 0.38 eV off (0.73 for phosphorene), and a change of channel 0.41 eV, against 0.73 for predicting none. Beyond those, only the dichalcogenides of Mo and W, PtSe₂, InSe and GaSe were compared. The other properties, the metallic compounds and most of the other contacts weren't.", "properties": {"electron barrier": {"bar": "missed, with an error of 0.23 eV in a change of contact in spectra, against 0.20 for predicting no change, though it met the bar in devices and, over all the spectra, for a change of channel", "least_change_taken_as_resolved": "0.45 eV"}, "hole barrier": {"bar": "missed, with an error of 0.23 eV in a change of contact in spectra, against 0.20 for predicting no change, though it met the bar in devices and, over all the spectra, for a change of channel", "least_change_taken_as_resolved": "0.45 eV"}}, "failed": {"a barrier's change between two contacts, against spectra": "an error in a change of 0.23 eV, against a bar of 0.40 and 0.20 for predicting no change, though it beat that against devices"}}, "limits": "This is an ideal, clean and static contact to an undoped sheet, unlike a metal that is evaporated straight onto one. The free sheet's edges are moved rigidly, which leaves out the contact's screening of the gap and the mixing of their states. Barriers read from transistors can be far lower. Only pure Fe, Co and Ni have spin, and no charge density wave is looked for, though a contact's free top layer can relax into one. The sheet can shift one thin slab's work function by up to about 0.3 eV.", "definitions": "The electron barrier is the sheet's conduction edge less the Fermi level, and the hole barrier the Fermi level less its valence edge. The spacing is between the two facing planes of atoms. The work of separation parts the two without letting either relax.", "free_sheet": {"structure": "MoSi₂N₄ type (α₁)", "lattice_A": [2.889, 2.889], "ionisation_energy_eV": 5.873, "electron_affinity_eV": 3.496}, "values": {"electron_barrier_eV": 1.359, "hole_barrier_eV": 1.018, "work_function_of_slab_underside_eV": 5.111, "vacuum_level_change_on_adding_sheet_eV": -0.257, "rigid_work_of_separation_J_per_m2": 0.286, "spacing_between_outer_planes_A": 3.524}, "cells": [{"contact_thickness": "2 layers", "contact_strains": [-0.0012, -0.0012], "area_A2": 93.98, "weight": 1, "values": {"electron_barrier_eV": 1.359, "hole_barrier_eV": 1.018, "work_function_of_slab_underside_eV": 5.111, "vacuum_level_change_on_adding_sheet_eV": -0.257, "rigid_work_of_separation_J_per_m2": 0.286, "spacing_between_outer_planes_A": 3.524}, "largest_force_eV_per_A": 0.011, "structure_from_learned_potential": {"cell_A": [[-2.889, 10.009, 0.0], [-7.223, -7.507, 0.0], [0.0, 0.0, 32.668]], "symbols": ["Mo", "N", "Si", "N", "N", "Si", "N", "Mo", "N", "Si", "N", "N", "Si", "N", "Mo", "N", "Si", "N", "N", "Si", "N", "Mo", "N", "Si", "N", "N", "Si", "N", "Mo", "N", "Si", "N", "N", "Si", "N", "Mo", "N", "Si", "N", "N", "Si", "N", "Mo", "N", "Si", "N", "N", "Si", "N", "Mo", "N", "Si", "N", "N", "Si", "N", "Mo", "N", "Si", "N", "N", "Si", "N", "Mo", "N", "Si", "N", "N", "Si", "N", "Mo", "N", "Si", "N", "N", "Si", "N", "Mo", "N", "Si", "N", "N", "Si", "N", "Mo", "N", "Si", "N", "N", "Si", "N", "Te", "Te", "Te", "Te", "Te", "Te", "Te", "Ir", "Ir", "Ir", "Ir", "Ir", "Ir", "Ir", "Te", "Te", "Te", "Te", "Te", "Te", "Te", "Te", "Te", "Te", "Te", "Te", "Te", "Te", "Ir", "Ir", "Ir", "Ir", "Ir", "Ir", "Ir", "Te", "Te", "Te", "Te", "Te", "Te", "Te"], "positions_A": [[-5.8, -4.979, 22.166], [-5.8, -3.31, 23.425], [-5.799, -3.312, 25.16], [-4.354, -4.145, 25.667], [-5.8, -3.309, 20.899], [-5.798, -3.31, 19.158], [-4.35, -4.146, 18.675], [-7.243, -2.477, 22.163], [-7.244, -0.809, 23.425], [-7.244, -0.81, 25.16], [-5.799, -1.643, 25.665], [-7.243, -0.809, 20.898], [-7.243, -0.808, 19.156], [-5.798, -1.642, 18.661], [-8.686, 0.024, 22.165], [-8.689, 1.693, 23.428], [-8.689, 1.692, 25.162], [-7.244, 0.858, 25.666], [-8.689, 1.695, 20.906], [-8.688, 1.695, 19.17], [-7.243, 0.864, 18.674], [-4.356, -2.477, 22.164], [-4.356, -0.809, 23.425], [-4.355, -0.81, 25.16], [-2.91, -1.643, 25.667], [-4.356, -0.809, 20.899], [-4.353, -0.808, 19.158], [-2.905, -1.644, 18.673], [-5.799, 0.023, 22.163], [-5.801, 1.692, 23.428], [-5.8, 1.692, 25.162], [-4.354, 0.858, 25.667], [-5.8, 1.694, 20.908], [-5.798, 1.695, 19.171], [-4.354, 0.864, 18.674], [-7.244, 2.526, 22.168], [-7.246, 4.196, 23.428], [-7.244, 4.194, 25.163], [-5.799, 3.36, 25.668], [-7.245, 4.197, 20.909], [-7.243, 4.196, 19.174], [-5.796, 3.365, 18.685], [-2.911, 0.023, 22.166], [-2.911, 1.692, 23.429], [-2.91, 1.692, 25.163], [-1.465, 0.859, 25.668], [-2.911, 1.694, 20.909], [-2.909, 1.693, 19.174], [-1.466, 0.86, 18.677], [-4.355, 2.525, 22.17], [-4.355, 4.195, 23.43], [-4.354, 4.195, 25.164], [-2.909, 3.361, 25.668], [-4.355, 4.196, 20.918], [-4.353, 4.196, 19.187], [-2.913, 3.362, 18.684], [-5.8, 5.029, 22.17], [-5.801, 6.699, 23.428], [-5.8, 6.697, 25.162], [-4.354, 5.864, 25.668], [-5.8, 6.699, 20.909], [-5.797, 6.698, 19.173], [-4.352, 5.861, 18.686], [-0.02, 0.024, 22.168], [-0.021, 1.694, 23.428], [-0.021, 1.692, 25.163], [1.424, 0.858, 25.668], [-0.022, 1.694, 20.907], [-0.02, 1.694, 19.171], [1.426, 0.862, 18.677], [-1.465, 2.526, 22.168], [-1.465, 4.196, 23.428], [-1.465, 4.195, 25.162], [-0.02, 3.361, 25.667], [-1.466, 4.196, 20.908], [-1.465, 4.194, 19.171], [-0.022, 3.36, 18.673], [-2.909, 5.029, 22.17], [-2.909, 6.698, 23.428], [-2.91, 6.697, 25.163], [-1.464, 5.864, 25.666], [-2.91, 6.698, 20.91], [-2.909, 6.698, 19.174], [-1.468, 5.862, 18.675], [-4.354, 7.531, 22.168], [-4.356, 9.2, 23.428], [-4.355, 9.199, 25.162], [-2.91, 8.366, 25.667], [-4.354, 9.2, 20.907], [-4.352, 9.2, 19.17], [-2.908, 8.365, 18.676], [0.025, 0.034, 15.191], [-2.218, 3.269, 15.142], [-3.902, -0.344, 15.154], [-5.56, -3.884, 15.168], [-4.521, 6.475, 15.145], [-6.18, 2.858, 15.139], [-7.813, -0.665, 15.226], [-2.028, 0.98, 13.787], [-4.312, 4.189, 13.784], [-5.981, 0.573, 13.759], [-7.594, -2.878, 13.769], [-3.702, -2.606, 13.751], [-8.245, 3.848, 13.782], [-2.628, 7.78, 13.793], [-1.818, -1.28, 12.415], [-4.107, 1.924, 12.42], [-5.731, -1.643, 12.33], [-7.411, -5.175, 12.422], [-6.371, 5.138, 12.392], [-8.022, 1.595, 12.387], [-2.467, 5.522, 12.4], [0.0, 0.0, 9.776], [-2.27, 3.217, 9.776], [-3.921, -0.358, 9.776], [-5.572, -3.932, 9.776], [-4.54, 6.434, 9.776], [-6.191, 2.86, 9.776], [-7.842, -0.715, 9.776], [-2.064, 0.953, 8.414], [-4.334, 4.17, 8.414], [-5.985, 0.596, 8.414], [-7.636, -2.979, 8.414], [-3.715, -2.621, 8.414], [-8.255, 3.813, 8.414], [-2.683, 7.745, 8.414], [-1.857, -1.311, 7.0], [-4.128, 1.906, 7.0], [-5.779, -1.668, 7.0], [-7.43, -5.243, 7.0], [-6.398, 5.124, 7.0], [-8.049, 1.549, 7.0], [-2.476, 5.481, 7.0]]}, "structure_after_dft": {"cell_A": [[-2.889, 10.009, 0.0], [-7.223, -7.507, 0.0], [0.0, 0.0, 32.668]], "symbols": ["Mo", "N", "Si", "N", "N", "Si", "N", "Mo", "N", "Si", "N", "N", "Si", "N", "Mo", "N", "Si", "N", "N", "Si", "N", "Mo", "N", "Si", "N", "N", "Si", "N", "Mo", "N", "Si", "N", "N", "Si", "N", "Mo", "N", "Si", "N", "N", "Si", "N", "Mo", "N", "Si", "N", "N", "Si", "N", "Mo", "N", "Si", "N", "N", "Si", "N", "Mo", "N", "Si", "N", "N", "Si", "N", "Mo", "N", "Si", "N", "N", "Si", "N", "Mo", "N", "Si", "N", "N", "Si", "N", "Mo", "N", "Si", "N", "N", "Si", "N", "Mo", "N", "Si", "N", "N", "Si", "N", "Te", "Te", "Te", "Te", "Te", "Te", "Te", "Ir", "Ir", "Ir", "Ir", "Ir", "Ir", "Ir", "Te", "Te", "Te", "Te", "Te", "Te", "Te", "Te", "Te", "Te", "Te", "Te", "Te", "Te", "Ir", "Ir", "Ir", "Ir", "Ir", "Ir", "Ir", "Te", "Te", "Te", "Te", "Te", "Te", "Te"], "positions_A": [[-5.803, -4.983, 22.163], [-5.803, -3.315, 23.407], [-5.802, -3.315, 25.142], [-4.358, -4.149, 25.64], [-5.803, -3.315, 20.915], [-5.803, -3.316, 19.178], [-4.354, -4.15, 18.693], [-7.247, -2.481, 22.162], [-7.247, -0.813, 23.407], [-7.247, -0.813, 25.142], [-5.802, -1.647, 25.638], [-7.247, -0.813, 20.915], [-7.248, -0.813, 19.178], [-5.802, -1.647, 18.68], [-8.691, 0.021, 22.163], [-8.692, 1.689, 23.408], [-8.692, 1.689, 25.143], [-7.248, 0.855, 25.639], [-8.691, 1.69, 20.918], [-8.692, 1.69, 19.182], [-7.246, 0.858, 18.687], [-4.358, -2.481, 22.162], [-4.358, -0.813, 23.407], [-4.358, -0.813, 25.142], [-2.913, -1.646, 25.639], [-4.358, -0.814, 20.915], [-4.358, -0.813, 19.178], [-2.911, -1.65, 18.687], [-5.802, 0.02, 22.162], [-5.804, 1.688, 23.41], [-5.803, 1.689, 25.144], [-4.358, 0.855, 25.64], [-5.803, 1.69, 20.922], [-5.803, 1.691, 19.188], [-4.359, 0.859, 18.692], [-7.248, 2.523, 22.165], [-7.249, 4.192, 23.41], [-7.248, 4.191, 25.144], [-5.803, 3.357, 25.641], [-7.248, 4.192, 20.923], [-7.247, 4.192, 19.19], [-5.801, 3.361, 18.704], [-2.913, 0.02, 22.163], [-2.913, 1.688, 23.41], [-2.913, 1.689, 25.144], [-1.468, 0.855, 25.64], [-2.914, 1.688, 20.922], [-2.914, 1.689, 19.189], [-1.471, 0.855, 18.688], [-4.358, 2.522, 22.168], [-4.358, 4.191, 23.413], [-4.358, 4.191, 25.146], [-2.913, 3.357, 25.641], [-4.358, 4.191, 20.93], [-4.358, 4.191, 19.199], [-2.917, 3.358, 18.704], [-5.803, 5.026, 22.168], [-5.803, 6.695, 23.41], [-5.803, 6.694, 25.144], [-4.358, 5.86, 25.641], [-5.802, 6.694, 20.922], [-5.801, 6.693, 19.188], [-4.356, 5.856, 18.705], [-0.024, 0.021, 22.163], [-0.024, 1.689, 23.408], [-0.024, 1.689, 25.143], [1.42, 0.855, 25.64], [-0.025, 1.689, 20.918], [-0.025, 1.689, 19.182], [1.422, 0.857, 18.688], [-1.468, 2.523, 22.165], [-1.467, 4.191, 23.41], [-1.468, 4.191, 25.144], [-0.023, 3.357, 25.639], [-1.469, 4.191, 20.922], [-1.47, 4.19, 19.188], [-0.027, 3.357, 18.687], [-2.912, 5.026, 22.168], [-2.912, 6.695, 23.41], [-2.913, 6.694, 25.144], [-1.468, 5.86, 25.64], [-2.912, 6.694, 20.923], [-2.913, 6.693, 19.19], [-1.471, 5.857, 18.692], [-4.358, 7.528, 22.165], [-4.358, 9.196, 23.408], [-4.358, 9.196, 25.143], [-2.913, 8.362, 25.64], [-4.358, 9.195, 20.918], [-4.357, 9.195, 19.182], [-2.912, 8.359, 18.688], [-0.001, 0.0, 15.183], [-2.257, 3.221, 15.157], [-3.926, -0.366, 15.173], [-5.578, -3.924, 15.175], [-4.547, 6.442, 15.156], [-6.196, 2.848, 15.156], [-7.835, -0.712, 15.176], [-2.064, 0.946, 13.796], [-4.333, 4.169, 13.791], [-5.981, 0.585, 13.778], [-7.628, -2.967, 13.779], [-3.726, -2.622, 13.778], [-8.265, 3.818, 13.796], [-2.678, 7.75, 13.793], [-1.856, -1.313, 12.411], [-4.125, 1.905, 12.41], [-5.778, -1.667, 12.383], [-7.435, -5.24, 12.412], [-6.4, 5.118, 12.411], [-8.048, 1.554, 12.411], [-2.478, 5.486, 12.411], [0.0, 0.0, 9.782], [-2.27, 3.217, 9.782], [-3.921, -0.358, 9.782], [-5.572, -3.932, 9.782], [-4.54, 6.434, 9.782], [-6.191, 2.86, 9.782], [-7.842, -0.715, 9.782], [-2.064, 0.953, 8.41], [-4.334, 4.17, 8.41], [-5.985, 0.596, 8.41], [-7.636, -2.979, 8.41], [-3.715, -2.621, 8.41], [-8.255, 3.813, 8.41], [-2.683, 7.745, 8.41], [-1.857, -1.311, 7.015], [-4.128, 1.906, 7.015], [-5.779, -1.668, 7.015], [-7.43, -5.243, 7.015], [-6.398, 5.124, 7.015], [-8.049, 1.549, 7.015], [-2.476, 5.481, 7.015]]}}], "run_times": ["starting structure from the learned potential PET-MAD (133 atoms): 121 s on 16 vCPUs (AMD EPYC).", "r²SCAN+rVV10 relaxation in our DFT code (133 atoms): 646 s on 60 vCPUs (AMD EPYC).", "r²SCAN+rVV10 single point in our DFT code (133 atoms): 154 s on 60 vCPUs (AMD EPYC).", "r²SCAN+rVV10 single points on the whole and its two parts in our DFT code (133 atoms): 103 s on 60 vCPUs (AMD EPYC)."]}